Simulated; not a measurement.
{"formula": "MnIrP", "space_group": "Pnma", "property": "magnetocrystalline anisotropy and orbital moments", "method": {"name": "r²SCAN with spin–orbit coupling, in the projected form, by second variation, summed by tetrahedra, without the spins' canting", "program": "dft", "known_error": "On 20 ferromagnetic metals in our tests, given their measured structures and orders, it had the measured easy direction for 16 and the anisotropy constant within a factor of two for 10, but another order can reverse its sign. r²SCAN has no unique form for spins that can tilt. On 60 random magnets with small cells, in the DFT code but with smearing, older PAW data and coarser k-meshes, the spin–orbit part in its multicollinear form, which we trust less, differed from the projected form's by a median of 21%, and had the other sign for 6."}, "notes": ["The anisotropy field is 2K/M, the magnetic hardness is √(K/μ₀M²), and the bound on the energy product is for a coercivity as large as that field.", "With so heavy an element, second variation can be a third off a self-consistent result.", "The anisotropy is for 0 K, and includes the dipolar energy. We haven't tested the orbital moments against measurements.", "The remaining notes are on the crystal's structure and ground state.", "r²SCAN can give a metal moments that are too large, or that the real one lacks, and can choose the wrong order.", "r²SCAN's large moments on Mn made several metals' volumes over 5% too large in our tests."], "structure": {"cell": {"a": 6.274, "b": 3.756, "c": 6.993}, "sites": [["Mn", "4c", 0.0287, 0.25, 0.1667], ["Ir", "4c", 0.1516, 0.25, 0.5643], ["P", "4c", 0.2639, 0.25, 0.8777]], "relaxed_in": "r²SCAN", "starting_structure": "a calculated one from the Open Quantum Materials Database"}, "values": {"anisotropy_constant_MJ_per_m3": 0.81, "anisotropy_energy_meV_per_magnetic_atom": 0.21, "easy_axis": "b", "hard_axis": "c", "direction_is_clear_of_the_k_point_error": true, "anisotropy_field_T": 2.0, "magnetic_hardness_parameter": 1.0, "bound_on_the_energy_product_kJ_per_m3": 201, "spin_magnetisation_T": 1.0, "orbital_moments_μB": {"spins along b": {"Mn": 0.032, "Ir": 0.024, "P": 0.0}, "spins along a": {"Mn": 0.026, "Ir": 0.026, "P": 0.002}}}, "ground_state": {"method": "r²SCAN", "program": "dft", "energy_above_hull_meV_per_atom": 15, "magnetic_order": "ferromagnetic"}, "notes_on_the_results": {"notes": ["Spin–orbit coupling is added to the collinear state by second variation. In r²SCAN the spin moments within atomic spheres are Mn 3.66, Ir −0.03, P −0.08 μB.", "The easiest direction is b. Spins along a cost 0.208 meV per magnetic atom more, and along c, the hardest, 0.836. The barrier between the first two is K = 0.81 MJ/m³, to within about 0.17 from the k-points and how they are summed.", "In meV per magnetic atom, the energy along a less that along b is made of +0.111 from spin–orbit coupling in second variation with smearing, +0.087 from removing the smearing and +0.009 from the dipolar fields between the atoms (without a sample's shape). Half the change in each element's spin–orbit energy is Mn +0.123, Ir +0.080, P +0.007. That splits what two elements cause together equally between them, and would add up to the first part if second order were exact. Here the shares add up to +0.210, which is far from it, so they are at best a rough guide to which element causes the anisotropy.", "Orbital moments are means over a site's atoms, projected on orthogonalised (Löwdin) atomic orbitals, in second variation, and positive where parallel to the atom's spin.", "The dipolar part is summed over the spin density of the run without spin–orbit coupling. It leaves out each atom's field on itself, taking an atom to be all the points that lie nearest to it.", "In its projected form, r²SCAN sees the spin density only along the direction that is being tested, so a tilt of the spins away from that direction has no exchange field. Symmetry lets the spins cant when they lie along some of these directions. The projected form leaves out the energy of that canting, which can exceed the whole anisotropy, and reverse its sign.", "The finest k-mesh has 6,750 points. The directions' energies are summed on it by tetrahedra, which have no smearing but converge more slowly with the k-mesh. The density, the spin and orbital moments and the elements' shares have a Gaussian smearing of 0.1 eV. The PAW data and the cutoff, of 627 eV, are the defaults of the DFT code."]}, "run_times": {"this_property": ["r²SCAN single point (12 atoms, 250 k-points, spin-polarised): 20 s on 8 vCPUs (Intel Xeon).", "NumPy and SciPy, dipolar sum over the spin density: 5 s on 8 vCPUs (Intel Xeon).", "r²SCAN single point with force-theorem magnetic anisotropy, continued from the converged state, 2 runs (12 atoms, 250 k-points, spin-polarised): 3.1 min (2,000-point k-mesh for the non-self-consistent bands) and 11 min (6,750-point k-mesh for the non-self-consistent bands) on 8 vCPUs (Intel Xeon).", "Together these used 1.9 vCPU-hours."]}}